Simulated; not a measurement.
{"formula": "Cs3Li2Br5", "space_group": "Imm2", "property": "refractive index and optical absorption", "method": {"name": "r²SCAN+rVV10 by independent particles, moved to HSE06's gap, without excitons, local fields, phonons or spin–orbit coupling", "program": "dft", "known_error": "In our tests on 54 crystals with direct gaps over 1.2 eV, it missed the refractive index measured below the gap by 3% on average, while Abbe numbers were about a quarter too high, and absorption near the edge was often only half the measured."}, "notes": ["The onsets rest on HSE06's gap, which is too narrow in such halides, and leave out excitons, which lower a real edge and so take back part of that error. In our tests on five, that gap lay from 1.5 eV under the measured edge of absorption to 0.3 above it.", "The remaining notes are on the crystal's structure and ground state.", "The gap of a halide in r²SCAN+rVV10 is typically 25 to 35% too narrow, by our tests."], "caution": "Some of these results are doubtful; see the notes after them.", "values": {"refractive_index_at_long_wavelengths": 1.73, "electronic_permittivity": 2.99, "refractive_index_at_589_nm": 1.76, "birefringence_at_long_wavelengths": 0.001, "birefringence_at_589_nm": 0.001, "abbe_number": 38, "onset_of_direct_absorption_at_1_per_μm_eV": 5.83, "onset_above_band_gap_eV": 0.22, "onset_of_direct_absorption_at_10_per_μm_eV": 6.43, "direct_absorption_at_589_nm_per_μm": 0, "efficiency_of_an_ideal_solar_cell_0.5_μm_thick_by_direct_absorption_percent": 0.0}, "structure": {"cell": {"a": 4.355, "b": 25.077, "c": 6.039}, "sites": [["Cs", "2a", 0, 0, 0], ["Cs", "4d", 0, 0.1211, 0.4972], ["Li", "4d", 0, 0.2838, 0.4681], ["Br", "2b", 0, 0.5, 0.0012], ["Br", "4d", 0, 0.2637, 0.055], ["Br", "4d", 0, 0.3824, 0.5045]], "relaxed_in": "r²SCAN+rVV10", "starting_structure": "a calculated one from the Alexandria database"}, "ground_state": {"method": "r²SCAN+rVV10", "program": "dft", "energy_above_hull_meV_per_atom": 0, "magnetic_order": "none"}, "notes_on_the_results": {"notes": ["Every transition is moved up by 0.51 eV, which makes the least direct gap 5.61 eV, as in HSE06. That is also its band gap.", "The transition across r²SCAN+rVV10's least direct gap, at Γ, is allowed: its Kane energy 2|p|²/m is 1.93 eV, as a mean over polarisations (0.00 along a, 0.00 along b and 5.8 along c).", "Some polarisation reaches 1 per μm at 5.64 eV, and at 5.95 eV all of them do, a spread of 0.31 eV. By axis, it is first reached at 5.88 eV along a, 5.95 eV along b and 5.64 eV along c.", "Up to 13 eV, the mean ε₂, smoothed by 0.1 eV, has peaks of 4.8 at 7.6 eV and 4.7 at 9.6 eV.", "Spin–orbit coupling, which is left out, narrows the band gap by 0.08 eV, and may move the onsets by as much."]}, "run_times": {"this_property": ["HSE06 single point with band energies (10 atoms, 15 k-points, bands at 6 k-points): 12 s on 16 vCPUs (Intel Xeon).", "r²SCAN+rVV10 single point with independent-particle optics (10 atoms, 64 k-points, 92 bands, k·p interpolation between the k-points): 53 s on 4 vCPUs (Intel Xeon).", "r²SCAN+rVV10 single point with independent-particle optics (10 atoms, 64 k-points, 1 k-point for the optics, 31 empty bands): 40 s on 4 vCPUs (Intel Xeon).", "Together these used 9.4 vCPU-minutes."]}}